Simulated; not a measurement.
{"formula": "Rb2Ge4O7", "space_group": "P-3m1", "property": "band gap under pressure", "method": {"name": "r²SCAN, from cells of slightly less and more volume with the shape and atoms relaxed, at 0 K", "program": "dft", "known_error": "In our tests of r²SCAN on nine mostly stiff crystals without moments, the gap's dE/d ln V was on average 1.0 eV from the measured one and its dE/dP 7 meV per GPa, though a soft crystal's error per GPa can be many times that."}, "notes": ["The remaining notes are on the crystal's structure and ground state.", "The gap in r²SCAN is typically 20 to 30% too narrow, by our tests."], "caution": "Some of these results are doubtful; see the notes after them.", "structure": {"cell": {"a": 5.576, "c": 8.304}, "sites": [["Rb", "2d", "1/3", "2/3", 0.4057], ["Ge", "2c", 0, 0, 0.2085], ["Ge", "2d", "1/3", "2/3", 0.8518], ["O", "1a", 0, 0, 0], ["O", "6i", 0.1708, 0.8292, 0.7196]], "relaxed_in": "r²SCAN", "starting_structure": "a guess, made by putting other elements into another crystal's structure, and relaxing or resizing it with learned potentials"}, "values": {"gap_slope_with_pressure_meV_per_GPa": null, "gap_slope_with_log_volume_eV": null, "least_direct_gap_slope_with_log_volume_eV": -3.57, "hydrostatic_bulk_modulus_GPa": 48.4}, "ground_state": {"method": "r²SCAN", "program": "dft", "energy_above_hull_meV_per_atom": 0, "band_gap_eV": 3.77, "magnetic_order": "none"}, "notes_on_the_results": {"notes": ["With 2% less and more volume (steps of 0.02 in ln V), and the shape and atoms relaxed, the pressure changes by +1.02 and −0.92 GPa, which is a bulk modulus of 48.4 GPa. Each 1% of volume changes a by 0.16% and c by 0.67%.", "The r²SCAN gap changes by −10 meV when squeezed and by −65 meV when stretched. Those make no single slope, as the bottom of the conduction bands moves to another k-point when stretched. The squeezed side alone gives a dE/d ln V of 0.49 eV and the stretched side −3.25, and neither counts as a result.", "The least direct gap changes by +71 meV when squeezed and by −72 meV when stretched, so its dE/d ln V is −3.57 eV and its dE/dP is 73.8 meV per GPa."]}, "run_times": {"this_property": ["r²SCAN relaxation in a fixed cell, 5 runs (13 atoms, 240 k-points): from 10 s to 24 s (both of those: 4 steps) on 16 vCPUs (Intel Xeon), summing to 82 s.", "r²SCAN single point with band energies, 3 runs (13 atoms, 48 k-points, bands at 32 k-points): 20 to 21 s each on 4 vCPUs (Intel Xeon), summing to 62 s.", "Together these used 26 vCPU-minutes."]}}